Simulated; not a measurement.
{"formula": "InGaN2", "space_group": "I-42d", "property": "self-trapping of a carrier as a small polaron", "of": {"carrier": "electron"}, "method": {"name": "r²SCAN supercell at one k-point, searched from several distortions in PBEsol, with the carrier's self-interaction avoided by taking its energy from an orbital of the distorted, neutral cell and its forces from a run with a twentieth of it", "program": "VASP 6.6.1, with our DFT code for the permittivities", "known_error": "In 34 cases in oxides and halides, of which only three were free holes, it agreed with measurement on whether a carrier traps itself."}, "notes": ["A starting distortion around a single atom was calculated for In, and for no other element."], "structure": {"cell": {"a": 4.771, "c": 9.364}, "sites": [["In", "4a", 0, 0, 0], ["Ga", "4b", 0, 0, 0.5], ["N", "8d", 0.2863, 0.25, 0.125]], "relaxed_in": "r²SCAN", "starting_structure": "a calculated one from the Alexandria database"}, "values": {"trapping_energy_eV": 0.0}, "ground_state": {"method": "r²SCAN", "program": "our DFT code", "energy_above_hull_meV_per_atom": 33, "magnetic_order": "none"}, "notes_on_the_results": {"notes": ["The supercell has 64 atoms, and its images lie 9.5 Å apart. In that cell, at one mean-value k-point, away from Γ, VASP relaxed two starting distortions with PBEsol, in which none bound the electron, and then the likeliest of them with r²SCAN. In r²SCAN, at that k-point, the undistorted cell's lowest empty orbital is 63% on N, 21% on In and 16% on Ga, counting only what lies within spheres about the atoms, which would miss much of it if it is s-like.", "No self-trapped electron was found. From the likeliest starting structure it spread too far to count as localised in both functionals, even when the forces that it exerts on the atoms were artificially increased. So the trapping energy is given as 0. A large polaron, wider than the cell, isn't ruled out.", "The remaining notes are on the crystal's structure and ground state.", "At its size, the gap in r²SCAN is typically 20 to 40% too narrow, by our tests, and can be under half the real one."]}, "run_times": {"this_property": ["Our DFT code, r²SCAN single point (8 atoms, 5×5×5 k-mesh): 7 s on 4 vCPUs (AMD EPYC).", "Our DFT code, r²SCAN DFPT Γ-point phonons, permittivity and Born charges with their ground state (8 atoms, 400 k-points, further k-points of its own for the field's response): 30 s on 16 vCPUs (AMD EPYC)."]}}